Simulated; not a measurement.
{"formula": "EuPt2As2", "space_group": "P4/nmm", "property": "altermagnetism and spin splitting", "method": {"name": "r²SCAN", "program": "dft", "known_error": "Its classing of a given order agreed with a second analysis for all 137 antiferromagnets in our tests, so it is as sure as the calculated order and structure."}, "notes": ["The values leave out spin–orbit coupling.", "The remaining notes are on the crystal's structure and ground state.", "r²SCAN puts Eu's filled 4f levels too high, which narrows the gap of a compound of divalent Eu or closes it, and its volume can be 5% too small.", "r²SCAN can choose the wrong magnetic order in a metal."], "values": {"is_altermagnet": false, "largest_spin_moment_within_a_sphere_μB": 6.78}, "structure": {"origin_choice": 2, "cell": {"a": 4.464, "c": 9.817}, "sites": [["Eu", "2c", 0.25, 0.25, 0.2513], ["Pt", "2a", 0.75, 0.25, 0], ["Pt", "2c", 0.25, 0.25, 0.6186], ["As", "2b", 0.75, 0.25, 0.5], ["As", "2c", 0.25, 0.25, 0.8696]], "relaxed_in": "r²SCAN", "starting_structure": "a calculated one from the Materials Project"}, "ground_state": {"method": "r²SCAN", "program": "dft", "energy_above_hull_meV_per_atom": 70, "magnetic_order": "antiferromagnetic"}, "notes_on_the_results": {"notes": ["In the calculated order, spins are opposed in all of the Eu–Eu pairs at 4.46 Å and in half at 5.81 Å. The real crystal's pattern can be another.", "It isn't an altermagnet, since a translation takes one spin's atoms to the other's, which makes the two spins' bands the same at every k-point. None of the orders that were searched is one."]}}